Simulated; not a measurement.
{"formula": "Ba12GaSi3S20", "space_group": "Pm", "property": "electric field gradients and quadrupole couplings", "method": {"name": "r²SCAN+rVV10", "program": "dft", "known_error": "In our tests on 74 crystals, none a known magnet or with a U, 83 quadrupole couplings lay typically 10% from the measured ones, but small ones can be far off, and in four salts with nearly degenerate d orbitals Fe's Mössbauer splittings were mostly 1.6 to 3 times too large."}, "notes": ["The gradients are for atoms at rest. Vzz is the tensor's principal value of largest size. A coupling is the size of eQVzz/h, for the isotope's tabulated quadrupole moment Q (Stone, IAEA, INDC(NDS)-0833, 2021). A site's number counts its element's sites in the structure's order.", "The gradients are those of the magnetic state, whose order, uneven filling of the orbitals or slight distortion can give a site a gradient or an asymmetry that the structure's symmetry forbids. Where it makes a site's atoms differ, the largest is given. An NQR line leaves out the hyperfine field of that order, which would split it.", "The remaining notes are on the crystal's structure and ground state.", "Where the moments lie on non-metals, the gap in r²SCAN+rVV10 can be far narrower than a hybrid functional's.", "r²SCAN+rVV10 can choose the wrong magnetic order, or give one to a crystal that really has none."], "caution": "Some of these results are doubtful; see the notes after them.", "values": {"sites": {"Ba1": {"Vzz_1e21_V_per_m2": -3.85, "asymmetry": 0.16, "isotope": "137Ba", "quadrupole_coupling_size_MHz": 22.0, "highest_NQR_line_MHz": 11.0}, "Ba2": {"Vzz_1e21_V_per_m2": 4.85, "asymmetry": 0.92, "isotope": "137Ba", "quadrupole_coupling_size_MHz": 27.7, "highest_NQR_line_MHz": 15.7}, "Ba3": {"Vzz_1e21_V_per_m2": 3.65, "asymmetry": 0.42, "isotope": "137Ba", "quadrupole_coupling_size_MHz": 20.8, "highest_NQR_line_MHz": 10.7}, "Ba4": {"Vzz_1e21_V_per_m2": -5.62, "asymmetry": 0.46, "isotope": "137Ba", "quadrupole_coupling_size_MHz": 32.1, "highest_NQR_line_MHz": 16.6}, "Ba5": {"Vzz_1e21_V_per_m2": 4.65, "asymmetry": 0.96, "isotope": "137Ba", "quadrupole_coupling_size_MHz": 26.5, "highest_NQR_line_MHz": 15.2}, "Ba6": {"Vzz_1e21_V_per_m2": -6.17, "asymmetry": 0.52, "isotope": "137Ba", "quadrupole_coupling_size_MHz": 35.2, "highest_NQR_line_MHz": 18.4}, "Ba7": {"Vzz_1e21_V_per_m2": -6.14, "asymmetry": 0.51, "isotope": "137Ba", "quadrupole_coupling_size_MHz": 35.0, "highest_NQR_line_MHz": 18.3}, "Ba8": {"Vzz_1e21_V_per_m2": -6.51, "asymmetry": 0.18, "isotope": "137Ba", "quadrupole_coupling_size_MHz": 37.2, "highest_NQR_line_MHz": 18.7}, "Ga": {"Vzz_1e21_V_per_m2": -3.53, "asymmetry": 0.7, "Vzz_axis": "along b", "isotope": "69Ga", "quadrupole_coupling_size_MHz": 14.6, "highest_NQR_line_MHz": 7.87}, "Si1": {"Vzz_1e21_V_per_m2": -0.65, "asymmetry": 0.23}, "Si2": {"Vzz_1e21_V_per_m2": 0.68, "asymmetry": 0.78}, "Si3": {"Vzz_1e21_V_per_m2": -0.47, "asymmetry": 0.59}, "S1": {"Vzz_1e21_V_per_m2": 17.6, "asymmetry": 0.07, "isotope": "33S", "quadrupole_coupling_size_MHz": 29.6, "highest_NQR_line_MHz": 14.8}, "S2": {"Vzz_1e21_V_per_m2": 1.32, "asymmetry": 0.1, "isotope": "33S", "quadrupole_coupling_size_MHz": 2.22, "highest_NQR_line_MHz": 1.11}, "S3": {"Vzz_1e21_V_per_m2": 8.55, "asymmetry": 0.11, "isotope": "33S", "quadrupole_coupling_size_MHz": 14.3, "highest_NQR_line_MHz": 7.18}, "S4": {"Vzz_1e21_V_per_m2": 8.86, "asymmetry": 0.1, "isotope": "33S", "quadrupole_coupling_size_MHz": 14.9, "highest_NQR_line_MHz": 7.45}, "S5": {"Vzz_1e21_V_per_m2": 8.15, "asymmetry": 0.0, "isotope": "33S", "quadrupole_coupling_size_MHz": 13.7, "highest_NQR_line_MHz": 6.84}, "S6": {"Vzz_1e21_V_per_m2": 11.0, "asymmetry": 0.34, "isotope": "33S", "quadrupole_coupling_size_MHz": 18.4, "highest_NQR_line_MHz": 9.39}, "S7": {"Vzz_1e21_V_per_m2": 8.77, "asymmetry": 0.03, "isotope": "33S", "quadrupole_coupling_size_MHz": 14.7, "highest_NQR_line_MHz": 7.36}, "S8": {"Vzz_1e21_V_per_m2": 8.92, "asymmetry": 0.05, "isotope": "33S", "quadrupole_coupling_size_MHz": 15.0, "highest_NQR_line_MHz": 7.49}, "S9": {"Vzz_1e21_V_per_m2": 9.03, "asymmetry": 0.16, "isotope": "33S", "quadrupole_coupling_size_MHz": 15.2, "highest_NQR_line_MHz": 7.61}, "S10": {"Vzz_1e21_V_per_m2": -1.62, "asymmetry": 0.98, "isotope": "33S", "quadrupole_coupling_size_MHz": 2.73, "highest_NQR_line_MHz": 1.56}, "S11": {"Vzz_1e21_V_per_m2": -2.3, "asymmetry": 0.72, "isotope": "33S", "quadrupole_coupling_size_MHz": 3.85, "highest_NQR_line_MHz": 2.09}, "S12": {"Vzz_1e21_V_per_m2": 9.0, "asymmetry": 0.06, "isotope": "33S", "quadrupole_coupling_size_MHz": 15.1, "highest_NQR_line_MHz": 7.55}, "S13": {"Vzz_1e21_V_per_m2": 9.39, "asymmetry": 0.07, "isotope": "33S", "quadrupole_coupling_size_MHz": 15.8, "highest_NQR_line_MHz": 7.89}, "S14": {"Vzz_1e21_V_per_m2": 9.46, "asymmetry": 0.08, "isotope": "33S", "quadrupole_coupling_size_MHz": 15.9, "highest_NQR_line_MHz": 7.95}, "S15": {"Vzz_1e21_V_per_m2": 7.57, "asymmetry": 0.2, "isotope": "33S", "quadrupole_coupling_size_MHz": 12.7, "highest_NQR_line_MHz": 6.39}, "S16": {"Vzz_1e21_V_per_m2": 9.34, "asymmetry": 0.08, "isotope": "33S", "quadrupole_coupling_size_MHz": 15.7, "highest_NQR_line_MHz": 7.84}}}, "structure": {"cell": {"a": 8.531, "b": 9.551, "c": 11.904, "beta": 91.03}, "sites": [["Ba", "1a", 0, 0, 0], ["Ba", "1a", 0.2964, 0, 0.4854], ["Ba", "1b", 0.4968, 0.5, 0.4464], ["Ba", "1b", 0.7785, 0.5, 0.9479], ["Ba", "2c", 0.3174, 0.2748, 0.7882], ["Ba", "2c", 0.4743, 0.2298, 0.1535], ["Ba", "2c", 0.8042, 0.2387, 0.6474], ["Ba", "2c", 0.9655, 0.269, 0.2917], ["Ga", "1a", 0.7047, 0, 0.3799], ["Si", "1a", 0.5825, 0, 0.8699], ["Si", "1b", 0.0846, 0.5, 0.5687], ["Si", "1b", 0.1971, 0.5, 0.0675], ["S", "1a", 0.0691, 0, 0.7263], ["S", "1a", 0.2122, 0, 0.2335], ["S", "1a", 0.3682, 0, 0.9569], ["S", "1a", 0.5397, 0, 0.6938], ["S", "1a", 0.7529, 0, 0.1927], ["S", "1a", 0.935, 0, 0.4816], ["S", "1b", 0.0403, 0.5, 0.7447], ["S", "1b", 0.2398, 0.5, 0.2438], ["S", "1b", 0.4076, 0.5, 0.9774], ["S", "1b", 0.5707, 0.5, 0.706], ["S", "1b", 0.712, 0.5, 0.2016], ["S", "1b", 0.8728, 0.5, 0.4755], ["S", "2c", 0.0772, 0.3143, 0.024], ["S", "2c", 0.2043, 0.3145, 0.5286], ["S", "2c", 0.5808, 0.1979, 0.4182], ["S", "2c", 0.7029, 0.1851, 0.9129]], "relaxed_in": "r²SCAN+rVV10", "starting_structure": "a guess, made by putting other elements into another crystal's structure, and relaxing or resizing it with learned potentials"}, "ground_state": {"method": "r²SCAN+rVV10", "program": "dft", "energy_above_hull_meV_per_atom": 15, "magnetic_order": "antiferromagnetic"}, "notes_on_the_results": {"notes": ["By Löwdin's projections, Ga's p orbital along the axis of Vzz holds 0.63 electrons, and the two across it 0.60 each on average. These counts move charge from anions to cations, so they compare only between sites with like neighbours, and to about 0.03 electron. In our tests an imbalance of under 0.2 electron followed the gradient poorly.", "Where the asymmetry is near 1, Vzz's sign and axis say little."]}, "run_times": {"this_property": ["r²SCAN+rVV10 single point with electric field gradients (72 atoms, 24 k-points, spin-polarised): 7.4 min on 16 vCPUs (AMD EPYC).", "r²SCAN+rVV10 single point (72 atoms, 24 k-points, spin-polarised): 12 min on 16 vCPUs (AMD EPYC).", "Together these used 5.1 vCPU-hours."]}}